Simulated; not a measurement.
{"formula": "CaMg4Ag2", "space_group": "P4_2/mnm", "property": "orbital make-up of the electronic states", "method": {"name": "r²SCAN, with Löwdin's projections of the states", "program": "our DFT code", "known_error": "In our tests on 61 crystals, our DFT code and VASP agreed within 0.05 eV on a centre and 1 point on a share nine times in ten, but another choice of orbitals often changes a share by 10 to 60% of itself, and typically moves a centre by 0.1 eV, or by 0.3 for an early metal's d and 0.7 for a metal's p."}, "notes": ["Our DFT code projects the states on free atoms' orbitals, made orthogonal by Löwdin's method, and our own script averages over energy, so counts and shares are approximate.", "A shell's centre is the mean energy of the middle 80% of its filled states, over all its element's atoms, and its marks are the means around their 10% and 90% points. Its count includes its share of the bonds, so a formally empty shell has one too.", "Energies are from the Fermi level, and states are counted down to −12 eV. A shell may have gaps between its marks, so its centre is a mean and needn't be a level. Weight in a distant band can pull a mark far out, and the centre too.", "Densities of states are of both spins, and are converged to about 5%, except beside narrow peaks and in dips. Those at the Fermi level are averaged over about 0.1 eV, so beside a steep edge they take in its tail.", "The empty d shell of Ca is projected on for the shares, and not for the counts.", "The d shell of Ca is wide enough to take in part of the neighbours' states, so its weight at the Fermi level can be too high."], "caution": "Some of these results are doubtful; see the notes after them.", "values": {"filled_shells": {"Ag 4d": {"electrons_per_atom": 9.9, "centre_eV": -5.3, "lower_mark_eV": -5.6, "upper_mark_eV": -5.0}}, "states_at_the_fermi_level_per_eV_per_atom": 0.39, "mean_states_per_eV_per_atom_in_ranges_from_the_fermi_level": {"−1.5 to 0 eV": 0.38, "−0.3 to 0 eV": 0.36, "0 to 0.3 eV": 0.42, "0 to 1.5 eV": 0.43}, "shares_at_the_fermi_level_percent": {"Ca 3d": 19, "Ag 4d": 2, "the rest": 80}, "states_at_the_fermi_level_per_eV_per_atom_of_its_element": {"Ca 3d": 0.51, "Ag 4d": 0.022}}, "structure": {"cell": {"a": 8.262, "c": 4.66}, "sites": [["Ca", "2a", 0, 0, 0], ["Mg", "8i", 0.1559, 0.593, 0], ["Ag", "4f", 0.2749, 0.2749, 0]], "relaxed_in": "r²SCAN", "starting_structure": "a calculated one from the Alexandria database"}, "ground_state": {"method": "r²SCAN", "program": "our DFT code", "energy_above_hull_meV_per_atom": 8, "magnetic_order": "none"}, "notes_on_the_results": {"notes": ["Within 1.5 eV of the Fermi level the density of states, per eV and atom and averaged over about 0.1 eV, is highest (0.56) at the upper end of that range. Within 1.5 eV of the Fermi level it is lowest (0.30) at −1.45 eV.", "The rest of the states lies in shells that aren't named, such as most elements' outer s, or in no orbital, as between the atoms. At the Fermi level it is so large that the named shells are a poor description. Most metals' empty p shells aren't projected on, so their neighbours' counts and shares take in part of that weight."]}, "run_times": {"this_property": ["Our DFT code, r²SCAN single point with density of states, 2 runs (14 atoms, 200 k-points, 896-point k-mesh for the density of states): 24 to 26 s each on 16 vCPUs (AMD EPYC).", "Of these, the runs added for the analysis of the shells (methods run: r²SCAN) used 6.9 vCPU-minutes.", "Of these, the runs added for the analysis of the Fermi level (methods run: r²SCAN) used 6.4 vCPU-minutes.", "A calculation may also rest on runs that weren't added for it."]}}